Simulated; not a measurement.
{"formula": "Mg6MnS8", "space_group": "Fm-3m", "property": "Bader charges", "method": {"name": "r²SCAN, with Bader's analysis of the density", "program": "our DFT code", "known_error": "In our tests on over 100 crystals, our DFT code's and VASP's mean charges of an element differed by 0.01 e in the median, and by about 0.3 e at most, in perchlorates, where our DFT code's match a calculation with all the electrons."}, "notes": ["Sites are numbered by element in the order of the structure's list, and are given only where an element's atoms differ by 0.05 e or more.", "A Bader charge is not an oxidation state: in a salt it's usually smaller, and in an alloy it also counts how the atoms share the space.", "Our own script averages the atoms' charges, and gives any maximum of the density on a bond between two like atoms of a non-metal or metalloid to those atoms.", "The remaining notes are on the crystal's structure and ground state.", "r²SCAN can choose the wrong magnetic order, or give one to a crystal that really has none."], "caution": "The crystal's structure or ground state is in some doubt; see the notes after the results.", "values": {"mean_charges_e": {"Mg": 1.71, "Mn": 1.39, "S": -1.45}, "charges_of_unlike_sites_e": {"S1": -1.71, "S2": -1.37}, "mean_basin_volumes_Å3": {"Mg": 5.6, "Mn": 9.3, "S": 28.9}}, "structure": {"cell": {"a": 10.321}, "sites": [["Mg", "24d", 0, 0.25, 0.25], ["Mn", "4a", 0, 0, 0], ["S", "8c", 0.25, 0.25, 0.25], ["S", "24e", 0.2322, 0, 0]], "relaxed_in": "r²SCAN", "starting_structure": "a calculated one, made by putting other elements into a structure from the Materials Project or the Crystallography Open Database and relaxing it with the learned potential PET-OMat"}, "ground_state": {"method": "r²SCAN", "program": "our DFT code", "energy_above_hull_meV_per_atom": 14, "magnetic_order": "antiferromagnetic"}, "notes_on_the_results": {"notes": ["The remaining notes are on the crystal's structure and ground state.", "Without a U, the gap in r²SCAN of a compound with moments on an open d shell can be several times too narrow."]}, "run_times": {"this_property": ["Our DFT code, r²SCAN single point with Bader charges (30 atoms, 108 k-points, spin-polarised): 23 s on 16 vCPUs (AMD EPYC)."]}}